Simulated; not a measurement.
{"material": "amorphous La₀.₇Nb₀.₃O₁.₈ on GaN", "family": "amorphous insulators on GaN and silicon carbide", "design": {"channel": "GaN", "host": "La", "guest": "Nb", "share": 0.3, "nitrogen": 0}, "what": "one periodic stack of amorphous La₀.₇Nb₀.₃O₁.₈ and GaN(0001), with two interfaces", "formula": "Ga120La25Nb11H18N120O74", "method": "Quenched from the melt with the learned potential PET-MAD, and partly relaxed in r²SCAN with the channel's inner planes held. The barriers use this stack's line-up, HSE06 edges for the channel, and dielectric-dependent PBE0 edges for the vibrating glass. The channel is two mirrored halves, whose backs are capped with hydrogen and face each other across a gap.", "check_against_measurements": {"summary": "Barriers for holes were compared with 18 photoemission values from three groups, mostly of simple oxides on GaN. A change of insulator within one group's values was 0.63 eV off, against 1.03 eV for predicting no change, but among the metal oxides alone it was hardly better than predicting no change. Barriers for electrons failed the same check (1.6 eV off, no better than no change), and oxynitrides, the interface's own dipole and the other properties are unchecked.", "properties": {"barrier for holes": {"bar": "missed, with an error in a change of 0.63 eV, where 0.5 was allowed and predicting no change gives 1.03", "least_change_taken_as_resolved": "0.65 eV"}}, "failed": {"barrier for electrons": "an error in a change of 1.63 eV, against a bar of 0.50 and 1.60 for predicting no change"}}, "known_limit": "Against 12 measured cases on GaN and SiC, ten of this method's conduction edges were within about 0.8 eV, as often high as low. MgO's was about 3 eV too low, and that of an oxide of Al and Ti 1.5 eV too high. So a change in the barrier for electrons between insulators was no better than predicting none.", "caveats": ["By our own rule, a cell is partly crystallised if its cations' strongest Bragg peak is over half a perfect crystal's. Glassy ones have 0.15 to 0.4 of it, and some lie between.", "The hybrid's gaps of these glasses can miss those of real films by about 2 eV either way. Silica's is 9.9 eV against a measured 8.9 (Afanas'ev and Stesmans, 2000), and MgO's barriers on GaN are 2.3 eV for holes and 0.1 for electrons, against a measured 1.2 and 2.8 (Supardan and colleagues, 2019)."], "against_photoemission": "This very pair wasn't compared. In the check's La₂O₃ on GaN, the barrier for holes is 0.97 eV below one group's measured value. This design may miss by another amount.", "quench_ps": 13.8, "partly_crystallised": false, "strongest_bragg_peak_of_the_cations": 0.218, "barriers_ev": {"electrons": 2.015, "holes": 0.211}, "r2scan_gap_at_one_k_point_ev": 2.074, "largest_force_left_ev_angstrom": 0.504, "structure_from_learned_potential": {"lattice_angstrom": [[9.567, 5.524, 0.0], [-9.567, 5.524, 0.0], [0.0, 0.0, 47.526]], "sites_fractional": [["Ga", 0.0, 0.5006, 0.5877], ["Ga", 0.1661, 0.8305, 0.5939], ["Ga", 0.0025, 0.0035, 0.591], ["Ga", 0.1687, 0.3335, 0.5915], ["Ga", 0.3322, 0.6639, 0.5869], ["Ga", 0.3338, 0.1651, 0.5933], ["Ga", 0.5001, 0.4985, 0.5901], ["Ga", 0.6635, 0.8308, 0.589], ["Ga", 0.4946, 0.9936, 0.588], ["Ga", 0.6684, 0.329, 0.5881], ["Ga", 0.8339, 0.6648, 0.5906], ["Ga", 0.8327, 0.1648, 0.5824], ["N", 0.1656, 0.6681, 0.5763], ["N", 0.3287, 0.9974, 0.5778], ["N", 0.17, 0.1679, 0.5776], ["N", 0.3337, 0.4966, 0.5762], ["N", 0.5002, 0.8316, 0.575], ["N", 0.5006, 0.3302, 0.5777], ["N", 0.6683, 0.6659, 0.5773], ["N", 0.8322, 0.997, 0.5763], ["N", 0.6632, 0.1604, 0.5754], ["N", 0.8315, 0.4993, 0.5758], ["N", 0.0006, 0.8333, 0.5787], ["N", 0.0008, 0.3322, 0.5764], ["Ga", 0.1668, 0.6685, 0.5353], ["Ga", 0.3312, 0.9995, 0.5363], ["Ga", 0.1678, 0.1671, 0.5364], ["Ga", 0.3335, 0.499, 0.5353], ["Ga", 0.5003, 0.8333, 0.5346], ["Ga", 0.4989, 0.3323, 0.536], ["Ga", 0.6669, 0.666, 0.5357], ["Ga", 0.8335, 0.9977, 0.5346], ["Ga", 0.6648, 0.1658, 0.534], ["Ga", 0.833, 0.5006, 0.535], ["Ga", 0.0009, 0.8332, 0.5366], ["Ga", 0.0025, 0.3349, 0.5346], ["N", 0.0, 0.5, 0.5222], ["N", 0.1667, 0.8333, 0.5222], ["N", 0.0, 0.0, 0.5222], ["N", 0.1667, 0.3333, 0.5222], ["N", 0.3333, 0.6667, 0.5222], ["N", 0.3333, 0.1667, 0.5222], ["N", 0.5, 0.5, 0.5222], ["N", 0.6667, 0.8333, 0.5222], ["N", 0.5, 0.0, 0.5222], ["N", 0.6667, 0.3333, 0.5222], ["N", 0.8333, 0.6667, 0.5222], ["N", 0.8333, 0.1667, 0.5222], ["Ga", 0.0, 0.5, 0.4811], ["Ga", 0.1667, 0.8333, 0.4811], ["Ga", 0.0, 0.0, 0.4811], ["Ga", 0.1667, 0.3333, 0.4811], ["Ga", 0.3333, 0.6667, 0.4811], ["Ga", 0.3333, 0.1667, 0.4811], ["Ga", 0.5, 0.5, 0.4811], ["Ga", 0.6667, 0.8333, 0.4811], ["Ga", 0.5, 0.0, 0.4811], ["Ga", 0.6667, 0.3333, 0.4811], ["Ga", 0.8333, 0.6667, 0.4811], ["Ga", 0.8333, 0.1667, 0.4811], ["N", 0.1667, 0.6667, 0.4676], ["N", 0.3333, 1.0, 0.4676], ["N", 0.1667, 0.1667, 0.4676], ["N", 0.3333, 0.5, 0.4676], ["N", 0.5, 0.8333, 0.4676], ["N", 0.5, 0.3333, 0.4676], ["N", 0.6667, 0.6667, 0.4676], ["N", 0.8333, 1.0, 0.4676], ["N", 0.6667, 0.1667, 0.4676], ["N", 0.8333, 0.5, 0.4676], ["N", 0.0, 0.8333, 0.4676], ["N", 1.0, 0.3333, 0.4676], ["Ga", 0.1667, 0.6667, 0.4264], ["Ga", 0.3333, 1.0, 0.4264], ["Ga", 0.1667, 0.1667, 0.4264], ["Ga", 0.3333, 0.5, 0.4264], ["Ga", 0.5, 0.8333, 0.4264], ["Ga", 0.5, 0.3333, 0.4264], ["Ga", 0.6667, 0.6667, 0.4264], ["Ga", 0.8333, 1.0, 0.4264], ["Ga", 0.6667, 0.1667, 0.4264], ["Ga", 0.8333, 0.5, 0.4264], ["Ga", 0.0, 0.8333, 0.4264], ["Ga", 1.0, 0.3333, 0.4264], ["N", 0.0, 0.5, 0.4129], ["N", 0.1667, 0.8333, 0.4129], ["N", 0.0, 0.0, 0.4129], ["N", 0.1667, 0.3333, 0.4129], ["N", 0.3333, 0.6667, 0.4129], ["N", 0.3333, 0.1667, 0.4129], ["N", 0.5, 0.5, 0.4129], ["N", 0.6667, 0.8333, 0.4129], ["N", 0.5, 0.0, 0.4129], ["N", 0.6667, 0.3333, 0.4129], ["N", 0.8333, 0.6667, 0.4129], ["N", 0.8333, 0.1667, 0.4129], ["Ga", 0.0, 0.5, 0.3718], ["Ga", 0.1667, 0.8333, 0.3718], ["Ga", 0.0, 0.0, 0.3718], ["Ga", 0.1667, 0.3333, 0.3718], ["Ga", 0.3333, 0.6667, 0.3718], ["Ga", 0.3333, 0.1667, 0.3718], ["Ga", 0.5, 0.5, 0.3718], ["Ga", 0.6667, 0.8333, 0.3718], ["Ga", 0.5, 0.0, 0.3718], ["Ga", 0.6667, 0.3333, 0.3718], ["Ga", 0.8333, 0.6667, 0.3718], ["Ga", 0.8333, 0.1667, 0.3718], ["N", 0.1667, 0.6667, 0.3583], ["N", 0.3333, 1.0, 0.3583], ["N", 0.1667, 0.1667, 0.3583], ["N", 0.3333, 0.5, 0.3583], ["N", 0.5, 0.8333, 0.3583], ["N", 0.5, 0.3333, 0.3583], ["N", 0.6667, 0.6667, 0.3583], ["N", 0.8333, 1.0, 0.3583], ["N", 0.6667, 0.1667, 0.3583], ["N", 0.8333, 0.5, 0.3583], ["N", 0.0, 0.8333, 0.3583], ["N", 1.0, 0.3333, 0.3583], ["H", 0.3333, 1.0, 0.3368], ["H", 0.1667, 0.1667, 0.3368], ["H", 0.3333, 0.5, 0.3368], ["H", 0.5, 0.8333, 0.3368], ["H", 0.6667, 0.6667, 0.3368], ["H", 0.6667, 0.1667, 0.3368], ["H", 0.8333, 0.5, 0.3368], ["H", 0.0, 0.8333, 0.3368], ["H", 1.0, 0.3333, 0.3368], ["Ga", 0.9984, 0.5006, 0.9982], ["Ga", 0.1676, 0.8363, 0.9994], ["Ga", 0.9979, 0.0032, 0.9993], ["Ga", 0.1698, 0.3407, 0.002], ["Ga", 0.331, 0.6658, 0.9987], ["Ga", 0.3258, 0.167, 0.9987], ["Ga", 0.4954, 0.4988, 0.9988], ["Ga", 0.6674, 0.836, 0.9998], ["Ga", 0.4998, 0.0022, 0.0073], ["Ga", 0.6605, 0.3332, 0.9993], ["Ga", 0.8316, 0.6656, 0.0081], ["Ga", 0.835, 0.1691, 0.998], ["N", 0.1657, 0.6692, 0.0124], ["N", 0.3322, 0.0031, 0.0136], ["N", 0.1626, 0.1675, 0.0138], ["N", 0.3373, 0.507, 0.0146], ["N", 0.4981, 0.8332, 0.013], ["N", 0.4936, 0.3318, 0.0129], ["N", 0.6634, 0.6653, 0.0134], ["N", 0.8327, 0.0026, 0.0133], ["N", 0.6679, 0.1695, 0.0131], ["N", 0.8299, 0.4972, 0.0137], ["N", 0.9998, 0.8355, 0.0132], ["N", 0.9984, 0.3363, 0.0134], ["Ga", 0.1666, 0.6663, 0.0539], ["Ga", 0.3319, 0.0009, 0.0554], ["Ga", 0.1663, 0.167, 0.0547], ["Ga", 0.3341, 0.501, 0.055], ["Ga", 0.4993, 0.8311, 0.0552], ["Ga", 0.4988, 0.3332, 0.0541], ["Ga", 0.6639, 0.6659, 0.0553], ["Ga", 0.8339, 0.0012, 0.0543], ["Ga", 0.6693, 0.1688, 0.0551], ["Ga", 0.8335, 0.4976, 0.0554], ["Ga", 0.0019, 0.8358, 0.0554], ["Ga", 0.9997, 0.3337, 0.0543], ["N", 0.0, 0.5, 0.0681], ["N", 0.1667, 0.8333, 0.0681], ["N", 0.0, 0.0, 0.0681], ["N", 0.1667, 0.3333, 0.0681], ["N", 0.3333, 0.6667, 0.0681], ["N", 0.3333, 0.1667, 0.0681], ["N", 0.5, 0.5, 0.0681], ["N", 0.6667, 0.8333, 0.0681], ["N", 0.5, 0.0, 0.0681], ["N", 0.6667, 0.3333, 0.0681], ["N", 0.8333, 0.6667, 0.0681], ["N", 0.8333, 0.1667, 0.0681], ["Ga", 0.0, 0.5, 0.1093], ["Ga", 0.1667, 0.8333, 0.1093], ["Ga", 0.0, 0.0, 0.1093], ["Ga", 0.1667, 0.3333, 0.1093], ["Ga", 0.3333, 0.6667, 0.1093], ["Ga", 0.3333, 0.1667, 0.1093], ["Ga", 0.5, 0.5, 0.1093], ["Ga", 0.6667, 0.8333, 0.1093], ["Ga", 0.5, 0.0, 0.1093], ["Ga", 0.6667, 0.3333, 0.1093], ["Ga", 0.8333, 0.6667, 0.1093], ["Ga", 0.8333, 0.1667, 0.1093], ["N", 0.1667, 0.6667, 0.1228], ["N", 0.3333, 1.0, 0.1228], ["N", 0.1667, 0.1667, 0.1228], ["N", 0.3333, 0.5, 0.1228], ["N", 0.5, 0.8333, 0.1228], ["N", 0.5, 0.3333, 0.1228], ["N", 0.6667, 0.6667, 0.1228], ["N", 0.8333, 1.0, 0.1228], ["N", 0.6667, 0.1667, 0.1228], ["N", 0.8333, 0.5, 0.1228], ["N", 0.0, 0.8333, 0.1228], ["N", 1.0, 0.3333, 0.1228], ["Ga", 0.1667, 0.6667, 0.1639], ["Ga", 0.3333, 1.0, 0.1639], ["Ga", 0.1667, 0.1667, 0.1639], ["Ga", 0.3333, 0.5, 0.1639], ["Ga", 0.5, 0.8333, 0.1639], ["Ga", 0.5, 0.3333, 0.1639], ["Ga", 0.6667, 0.6667, 0.1639], ["Ga", 0.8333, 1.0, 0.1639], ["Ga", 0.6667, 0.1667, 0.1639], ["Ga", 0.8333, 0.5, 0.1639], ["Ga", 0.0, 0.8333, 0.1639], ["Ga", 1.0, 0.3333, 0.1639], ["N", 0.0, 0.5, 0.1774], ["N", 0.1667, 0.8333, 0.1774], ["N", 0.0, 0.0, 0.1774], ["N", 0.1667, 0.3333, 0.1774], ["N", 0.3333, 0.6667, 0.1774], ["N", 0.3333, 0.1667, 0.1774], ["N", 0.5, 0.5, 0.1774], ["N", 0.6667, 0.8333, 0.1774], ["N", 0.5, 0.0, 0.1774], ["N", 0.6667, 0.3333, 0.1774], ["N", 0.8333, 0.6667, 0.1774], ["N", 0.8333, 0.1667, 0.1774], ["Ga", 0.0, 0.5, 0.2186], ["Ga", 0.1667, 0.8333, 0.2186], ["Ga", 0.0, 0.0, 0.2186], ["Ga", 0.1667, 0.3333, 0.2186], ["Ga", 0.3333, 0.6667, 0.2186], ["Ga", 0.3333, 0.1667, 0.2186], ["Ga", 0.5, 0.5, 0.2186], ["Ga", 0.6667, 0.8333, 0.2186], ["Ga", 0.5, 0.0, 0.2186], ["Ga", 0.6667, 0.3333, 0.2186], ["Ga", 0.8333, 0.6667, 0.2186], ["Ga", 0.8333, 0.1667, 0.2186], ["N", 0.1667, 0.6667, 0.2321], ["N", 0.3333, 1.0, 0.2321], ["N", 0.1667, 0.1667, 0.2321], ["N", 0.3333, 0.5, 0.2321], ["N", 0.5, 0.8333, 0.2321], ["N", 0.5, 0.3333, 0.2321], ["N", 0.6667, 0.6667, 0.2321], ["N", 0.8333, 1.0, 0.2321], ["N", 0.6667, 0.1667, 0.2321], ["N", 0.8333, 0.5, 0.2321], ["N", 0.0, 0.8333, 0.2321], ["N", 1.0, 0.3333, 0.2321], ["H", 0.3333, 1.0, 0.2535], ["H", 0.1667, 0.1667, 0.2535], ["H", 0.3333, 0.5, 0.2535], ["H", 0.5, 0.8333, 0.2535], ["H", 0.6667, 0.6667, 0.2535], ["H", 0.6667, 0.1667, 0.2535], ["H", 0.8333, 0.5, 0.2535], ["H", 0.0, 0.8333, 0.2535], ["H", 1.0, 0.3333, 0.2535], ["Nb", 0.9471, 0.5182, 0.8052], ["La", 0.6046, 0.2613, 0.8512], ["O", 0.9123, 0.462, 0.6779], ["O", 0.632, 0.0546, 0.8402], ["O", 0.0159, 0.8055, 0.9182], ["O", 0.266, 0.8106, 0.8135], ["O", 0.1006, 0.5028, 0.8157], ["O", 0.3443, 0.1663, 0.6321], ["O", 0.2922, 0.1424, 0.9604], ["O", 0.0337, 0.1449, 0.7483], ["O", 0.6936, 0.8482, 0.8821], ["La", 0.8075, 0.3354, 0.9284], ["O", 0.1785, 0.4899, 0.915], ["Nb", 0.1822, 0.8513, 0.6732], ["O", 0.6154, 0.2579, 0.8985], ["O", 0.026, 0.6278, 0.7706], ["La", 0.231, 0.1783, 0.8695], ["O", 0.8583, 0.4563, 0.8426], ["O", 0.6641, 0.6334, 0.7847], ["O", 0.333, 0.0092, 0.6897], ["O", 0.8444, 0.1798, 0.9597], ["O", 0.137, 0.9702, 0.7905], ["La", 0.2839, 0.6457, 0.7794], ["O", 0.0861, 0.7194, 0.702], ["O", 0.3394, 0.6765, 0.625], ["O", 0.703, 0.6059, 0.9001], ["O", 0.1168, 0.443, 0.7522], ["La", 0.0498, 0.2702, 0.7938], ["O", 0.9812, 0.7099, 0.8204], ["O", 0.8487, 0.3434, 0.7875], ["La", 0.5136, 0.1616, 0.6599], ["O", 0.9009, 0.8052, 0.7511], ["O", 0.2833, 0.4103, 0.7893], ["O", 0.485, 0.6439, 0.9116], ["O", 0.1798, 0.8634, 0.961], ["O", 0.8269, 0.2128, 0.7263], ["O", 0.4428, 0.3204, 0.7511], ["O", 0.0778, 0.2491, 0.8457], ["Nb", 0.1476, 0.9867, 0.9343], ["Nb", 0.489, 0.8251, 0.6479], ["La", 0.0813, 0.4597, 0.8687], ["O", 0.9875, 0.501, 0.626], ["O", 0.1985, 0.3724, 0.9645], ["Nb", 0.8716, 0.0764, 0.7264], ["O", 0.1613, 0.8207, 0.6333], ["La", 0.6778, 0.6401, 0.7382], ["O", 0.4652, 0.651, 0.6716], ["O", 0.6488, 0.8306, 0.6283], ["O", 0.4977, 0.7883, 0.8052], ["O", 0.7061, 0.9237, 0.7421], ["La", 0.485, 0.4922, 0.8143], ["La", 0.923, 0.6762, 0.871], ["O", 0.4826, 0.4947, 0.9598], ["Nb", 0.5284, 0.516, 0.6674], ["La", 0.8601, 0.8221, 0.7998], ["O", 0.1909, 0.7132, 0.8715], ["La", 0.8408, 0.8526, 0.6594], ["O", 0.9071, 0.2394, 0.8927], ["O", 0.9884, 0.0228, 0.6286], ["O", 0.5864, 0.3417, 0.8034], ["O", 0.0507, 0.9346, 0.849], ["La", 0.8472, 0.0704, 0.8588], ["O", 0.2906, 0.0659, 0.908], ["O", 0.6937, 0.6518, 0.6872], ["La", 0.1428, 0.6753, 0.9293], ["O", 0.1658, 0.3463, 0.6297], ["Nb", 0.1775, 0.9123, 0.8237], ["O", 0.5528, 0.1229, 0.7613], ["Nb", 0.5867, 0.3027, 0.7652], ["O", 0.4358, 0.6194, 0.7382], ["O", 0.4918, 0.9793, 0.6269], ["O", 0.1396, 0.3554, 0.691], ["O", 0.9492, 0.5244, 0.8997], ["O", 0.4601, 0.3622, 0.8576], ["La", 0.9458, 0.4602, 0.7297], ["O", 0.9071, 0.0446, 0.69], ["O", 0.8339, 0.6446, 0.631], ["O", 0.6435, 0.3253, 0.9614], ["O", 0.0686, 0.9333, 0.6769], ["O", 0.7072, 0.6659, 0.844], ["La", 0.6391, 0.0075, 0.7904], ["O", 0.3293, 0.6586, 0.9596], ["La", 0.1285, 0.8622, 0.7449], ["Nb", 0.8215, 0.4767, 0.6471], ["O", 0.4285, 0.6111, 0.855], ["O", 0.7316, 0.4462, 0.7436], ["O", 0.3915, 0.3622, 0.6861], ["O", 0.2992, 0.3447, 0.9136], ["O", 0.7092, 0.307, 0.6257], ["La", 0.4133, 0.8231, 0.8503], ["O", 0.0015, 0.9977, 0.9601], ["O", 0.5879, 0.9565, 0.6764], ["O", 0.8513, 0.035, 0.8078], ["O", 0.3365, 0.0577, 0.8417], ["O", 0.9841, 0.5122, 0.9604], ["La", 0.476, 0.3005, 0.9287], ["O", 0.0415, 0.0512, 0.9072], ["O", 0.3172, 0.7685, 0.6734], ["O", 0.6432, 0.4107, 0.6669], ["La", 0.2692, 0.3782, 0.7323], ["Nb", 0.5952, 0.6535, 0.8754], ["La", 0.0403, 0.2285, 0.9329], ["O", 0.5092, 0.5011, 0.6288], ["La", 0.466, 0.8213, 0.7165], ["O", 0.3116, 0.8146, 0.7476], ["Nb", 0.3468, 0.5186, 0.936], ["La", 0.1591, 0.1843, 0.6616], ["O", 0.6773, 0.8292, 0.9625], ["La", 0.1635, 0.5187, 0.659], ["La", 0.7957, 0.8273, 0.9287]]}, "structure_after_r2scan": {"lattice_angstrom": [[9.567, 5.524, 0.0], [-9.567, 5.524, 0.0], [0.0, 0.0, 47.526]], "sites_fractional": [["Ga", 0.0016, 0.5013, 0.5882], ["Ga", 0.1685, 0.8308, 0.5944], ["Ga", 0.0039, 0.0047, 0.5921], ["Ga", 0.1699, 0.334, 0.592], ["Ga", 0.336, 0.6648, 0.5883], ["Ga", 0.3357, 0.1654, 0.5938], ["Ga", 0.502, 0.4996, 0.5912], ["Ga", 0.6666, 0.8336, 0.5892], ["Ga", 0.4958, 0.9927, 0.5882], ["Ga", 0.6713, 0.3301, 0.5886], ["Ga", 0.835, 0.6657, 0.5914], ["Ga", 0.8333, 0.1654, 0.5837], ["N", 0.1689, 0.6683, 0.5768], ["N", 0.3299, 0.9976, 0.5778], ["N", 0.1715, 0.1685, 0.5779], ["N", 0.3355, 0.4969, 0.5766], ["N", 0.5016, 0.8312, 0.5748], ["N", 0.503, 0.3316, 0.578], ["N", 0.6696, 0.6669, 0.5774], ["N", 0.8356, 0.9996, 0.5762], ["N", 0.6643, 0.1609, 0.5753], ["N", 0.8338, 0.5008, 0.5759], ["N", 0.0025, 0.8341, 0.5792], ["N", 0.0016, 0.3327, 0.5766], ["Ga", 0.1677, 0.6687, 0.5359], ["Ga", 0.3312, 0.9996, 0.5366], ["Ga", 0.168, 0.1671, 0.5369], ["Ga", 0.3338, 0.4992, 0.5359], ["Ga", 0.5002, 0.833, 0.5348], ["Ga", 0.4991, 0.3326, 0.5366], ["Ga", 0.667, 0.666, 0.5362], ["Ga", 0.834, 0.9983, 0.5351], ["Ga", 0.665, 0.1658, 0.5344], ["Ga", 0.8332, 0.5009, 0.5353], ["Ga", 0.001, 0.8334, 0.5372], ["Ga", 0.0023, 0.3347, 0.5351], ["N", 0.0, 0.5, 0.5222], ["N", 0.1667, 0.8333, 0.5222], ["N", 0.0, 0.0, 0.5222], ["N", 0.1667, 0.3333, 0.5222], ["N", 0.3333, 0.6667, 0.5222], ["N", 0.3333, 0.1667, 0.5222], ["N", 0.5, 0.5, 0.5222], ["N", 0.6667, 0.8333, 0.5222], ["N", 0.5, 0.0, 0.5222], ["N", 0.6667, 0.3333, 0.5222], ["N", 0.8333, 0.6667, 0.5222], ["N", 0.8333, 0.1667, 0.5222], ["Ga", 0.0, 0.5, 0.4811], ["Ga", 0.1667, 0.8333, 0.4811], ["Ga", 0.0, 0.0, 0.4811], ["Ga", 0.1667, 0.3333, 0.4811], ["Ga", 0.3333, 0.6667, 0.4811], ["Ga", 0.3333, 0.1667, 0.4811], ["Ga", 0.5, 0.5, 0.4811], ["Ga", 0.6667, 0.8333, 0.4811], ["Ga", 0.5, 0.0, 0.4811], ["Ga", 0.6667, 0.3333, 0.4811], ["Ga", 0.8333, 0.6667, 0.4811], ["Ga", 0.8333, 0.1667, 0.4811], ["N", 0.1667, 0.6667, 0.4676], ["N", 0.3333, 1.0, 0.4676], ["N", 0.1667, 0.1667, 0.4676], ["N", 0.3333, 0.5, 0.4676], ["N", 0.5, 0.8333, 0.4676], ["N", 0.5, 0.3333, 0.4676], ["N", 0.6667, 0.6667, 0.4676], ["N", 0.8333, 1.0, 0.4676], ["N", 0.6667, 0.1667, 0.4676], ["N", 0.8333, 0.5, 0.4676], ["N", 0.0, 0.8333, 0.4676], ["N", 1.0, 0.3333, 0.4676], ["Ga", 0.1667, 0.6667, 0.4264], ["Ga", 0.3333, 1.0, 0.4264], ["Ga", 0.1667, 0.1667, 0.4264], ["Ga", 0.3333, 0.5, 0.4264], ["Ga", 0.5, 0.8333, 0.4264], ["Ga", 0.5, 0.3333, 0.4264], ["Ga", 0.6667, 0.6667, 0.4264], ["Ga", 0.8333, 1.0, 0.4264], ["Ga", 0.6667, 0.1667, 0.4264], ["Ga", 0.8333, 0.5, 0.4264], ["Ga", 0.0, 0.8333, 0.4264], ["Ga", 1.0, 0.3333, 0.4264], ["N", 0.0, 0.5, 0.4129], ["N", 0.1667, 0.8333, 0.4129], ["N", 0.0, 0.0, 0.4129], ["N", 0.1667, 0.3333, 0.4129], ["N", 0.3333, 0.6667, 0.4129], ["N", 0.3333, 0.1667, 0.4129], ["N", 0.5, 0.5, 0.4129], ["N", 0.6667, 0.8333, 0.4129], ["N", 0.5, 0.0, 0.4129], ["N", 0.6667, 0.3333, 0.4129], ["N", 0.8333, 0.6667, 0.4129], ["N", 0.8333, 0.1667, 0.4129], ["Ga", 0.0, 0.5, 0.3718], ["Ga", 0.1667, 0.8333, 0.3718], ["Ga", 0.0, 0.0, 0.3718], ["Ga", 0.1667, 0.3333, 0.3718], ["Ga", 0.3333, 0.6667, 0.3718], ["Ga", 0.3333, 0.1667, 0.3718], ["Ga", 0.5, 0.5, 0.3718], ["Ga", 0.6667, 0.8333, 0.3718], ["Ga", 0.5, 0.0, 0.3718], ["Ga", 0.6667, 0.3333, 0.3718], ["Ga", 0.8333, 0.6667, 0.3718], ["Ga", 0.8333, 0.1667, 0.3718], ["N", 0.1667, 0.6667, 0.3583], ["N", 0.3333, 1.0, 0.3583], ["N", 0.1667, 0.1667, 0.3583], ["N", 0.3333, 0.5, 0.3583], ["N", 0.5, 0.8333, 0.3583], ["N", 0.5, 0.3333, 0.3583], ["N", 0.6667, 0.6667, 0.3583], ["N", 0.8333, 1.0, 0.3583], ["N", 0.6667, 0.1667, 0.3583], ["N", 0.8333, 0.5, 0.3583], ["N", 0.0, 0.8333, 0.3583], ["N", 1.0, 0.3333, 0.3583], ["H", 0.3333, 1.0, 0.3368], ["H", 0.1667, 0.1667, 0.3368], ["H", 0.3333, 0.5, 0.3368], ["H", 0.5, 0.8333, 0.3368], ["H", 0.6667, 0.6667, 0.3368], ["H", 0.6667, 0.1667, 0.3368], ["H", 0.8333, 0.5, 0.3368], ["H", 0.0, 0.8333, 0.3368], ["H", 1.0, 0.3333, 0.3368], ["Ga", 0.9993, 0.5016, 0.9976], ["Ga", 0.1675, 0.8358, 0.999], ["Ga", 0.9976, 0.0033, 0.9987], ["Ga", 0.1694, 0.3398, 0.002], ["Ga", 0.3318, 0.6656, 0.9984], ["Ga", 0.3258, 0.1661, 0.9987], ["Ga", 0.4951, 0.4978, 0.9985], ["Ga", 0.6674, 0.8357, 0.9989], ["Ga", 0.4998, 0.0018, 0.0067], ["Ga", 0.661, 0.3329, 0.9989], ["Ga", 0.8319, 0.6656, 0.0067], ["Ga", 0.8346, 0.1696, 0.9976], ["N", 0.1667, 0.6694, 0.0125], ["N", 0.3323, 0.0022, 0.0137], ["N", 0.1625, 0.1669, 0.0139], ["N", 0.3376, 0.5068, 0.0147], ["N", 0.4984, 0.8332, 0.0132], ["N", 0.4941, 0.3314, 0.013], ["N", 0.6637, 0.665, 0.0132], ["N", 0.8324, 0.0025, 0.0131], ["N", 0.6676, 0.169, 0.0133], ["N", 0.8303, 0.4977, 0.0136], ["N", 0.9997, 0.8356, 0.013], ["N", 0.9985, 0.3367, 0.0134], ["Ga", 0.1667, 0.6664, 0.0536], ["Ga", 0.3319, 0.0008, 0.055], ["Ga", 0.1661, 0.1669, 0.0544], ["Ga", 0.3342, 0.5011, 0.0547], ["Ga", 0.4993, 0.8312, 0.0547], ["Ga", 0.4987, 0.3331, 0.0538], ["Ga", 0.6641, 0.6658, 0.0547], ["Ga", 0.8338, 0.0012, 0.0538], ["Ga", 0.6692, 0.1687, 0.0547], ["Ga", 0.8335, 0.498, 0.0548], ["Ga", 0.0016, 0.8356, 0.0548], ["Ga", 0.9996, 0.3338, 0.054], ["N", 0.0, 0.5, 0.0681], ["N", 0.1667, 0.8333, 0.0681], ["N", 0.0, 0.0, 0.0681], ["N", 0.1667, 0.3333, 0.0681], ["N", 0.3333, 0.6667, 0.0681], ["N", 0.3333, 0.1667, 0.0681], ["N", 0.5, 0.5, 0.0681], ["N", 0.6667, 0.8333, 0.0681], ["N", 0.5, 0.0, 0.0681], ["N", 0.6667, 0.3333, 0.0681], ["N", 0.8333, 0.6667, 0.0681], ["N", 0.8333, 0.1667, 0.0681], ["Ga", 0.0, 0.5, 0.1093], ["Ga", 0.1667, 0.8333, 0.1093], ["Ga", 0.0, 0.0, 0.1093], ["Ga", 0.1667, 0.3333, 0.1093], ["Ga", 0.3333, 0.6667, 0.1093], ["Ga", 0.3333, 0.1667, 0.1093], ["Ga", 0.5, 0.5, 0.1093], ["Ga", 0.6667, 0.8333, 0.1093], ["Ga", 0.5, 0.0, 0.1093], ["Ga", 0.6667, 0.3333, 0.1093], ["Ga", 0.8333, 0.6667, 0.1093], ["Ga", 0.8333, 0.1667, 0.1093], ["N", 0.1667, 0.6667, 0.1228], ["N", 0.3333, 1.0, 0.1228], ["N", 0.1667, 0.1667, 0.1228], ["N", 0.3333, 0.5, 0.1228], ["N", 0.5, 0.8333, 0.1228], ["N", 0.5, 0.3333, 0.1228], ["N", 0.6667, 0.6667, 0.1228], ["N", 0.8333, 1.0, 0.1228], ["N", 0.6667, 0.1667, 0.1228], ["N", 0.8333, 0.5, 0.1228], ["N", 0.0, 0.8333, 0.1228], ["N", 1.0, 0.3333, 0.1228], ["Ga", 0.1667, 0.6667, 0.1639], ["Ga", 0.3333, 1.0, 0.1639], ["Ga", 0.1667, 0.1667, 0.1639], ["Ga", 0.3333, 0.5, 0.1639], ["Ga", 0.5, 0.8333, 0.1639], ["Ga", 0.5, 0.3333, 0.1639], ["Ga", 0.6667, 0.6667, 0.1639], ["Ga", 0.8333, 1.0, 0.1639], ["Ga", 0.6667, 0.1667, 0.1639], ["Ga", 0.8333, 0.5, 0.1639], ["Ga", 0.0, 0.8333, 0.1639], ["Ga", 1.0, 0.3333, 0.1639], ["N", 0.0, 0.5, 0.1774], ["N", 0.1667, 0.8333, 0.1774], ["N", 0.0, 0.0, 0.1774], ["N", 0.1667, 0.3333, 0.1774], ["N", 0.3333, 0.6667, 0.1774], ["N", 0.3333, 0.1667, 0.1774], ["N", 0.5, 0.5, 0.1774], ["N", 0.6667, 0.8333, 0.1774], ["N", 0.5, 0.0, 0.1774], ["N", 0.6667, 0.3333, 0.1774], ["N", 0.8333, 0.6667, 0.1774], ["N", 0.8333, 0.1667, 0.1774], ["Ga", 0.0, 0.5, 0.2186], ["Ga", 0.1667, 0.8333, 0.2186], ["Ga", 0.0, 0.0, 0.2186], ["Ga", 0.1667, 0.3333, 0.2186], ["Ga", 0.3333, 0.6667, 0.2186], ["Ga", 0.3333, 0.1667, 0.2186], ["Ga", 0.5, 0.5, 0.2186], ["Ga", 0.6667, 0.8333, 0.2186], ["Ga", 0.5, 0.0, 0.2186], ["Ga", 0.6667, 0.3333, 0.2186], ["Ga", 0.8333, 0.6667, 0.2186], ["Ga", 0.8333, 0.1667, 0.2186], ["N", 0.1667, 0.6667, 0.2321], ["N", 0.3333, 1.0, 0.2321], ["N", 0.1667, 0.1667, 0.2321], ["N", 0.3333, 0.5, 0.2321], ["N", 0.5, 0.8333, 0.2321], ["N", 0.5, 0.3333, 0.2321], ["N", 0.6667, 0.6667, 0.2321], ["N", 0.8333, 1.0, 0.2321], ["N", 0.6667, 0.1667, 0.2321], ["N", 0.8333, 0.5, 0.2321], ["N", 0.0, 0.8333, 0.2321], ["N", 1.0, 0.3333, 0.2321], ["H", 0.3333, 1.0, 0.2535], ["H", 0.1667, 0.1667, 0.2535], ["H", 0.3333, 0.5, 0.2535], ["H", 0.5, 0.8333, 0.2535], ["H", 0.6667, 0.6667, 0.2535], ["H", 0.6667, 0.1667, 0.2535], ["H", 0.8333, 0.5, 0.2535], ["H", 0.0, 0.8333, 0.2535], ["H", 1.0, 0.3333, 0.2535], ["Nb", 0.9517, 0.5456, 0.806], ["La", 0.6151, 0.2718, 0.8512], ["O", 0.9152, 0.461, 0.6785], ["O", 0.6391, 0.0712, 0.8386], ["O", 0.0216, 0.8114, 0.917], ["O", 0.2931, 0.8353, 0.8199], ["O", 0.0972, 0.5135, 0.8147], ["O", 0.3468, 0.1655, 0.6324], ["O", 0.2933, 0.1404, 0.961], ["O", 0.0777, 0.1589, 0.7514], ["O", 0.6802, 0.8623, 0.8806], ["La", 0.8158, 0.3494, 0.9275], ["O", 0.1758, 0.4852, 0.9164], ["Nb", 0.1892, 0.8538, 0.6733], ["O", 0.6229, 0.2669, 0.8984], ["O", 0.0424, 0.6554, 0.7697], ["La", 0.225, 0.1856, 0.8711], ["O", 0.8639, 0.4703, 0.8422], ["O", 0.7143, 0.6522, 0.784], ["O", 0.3404, 0.0098, 0.6903], ["O", 0.8423, 0.1837, 0.9597], ["O", 0.1516, 0.9758, 0.7902], ["La", 0.2862, 0.6635, 0.7809], ["O", 0.1011, 0.7232, 0.7022], ["O", 0.3547, 0.6761, 0.6262], ["O", 0.7214, 0.6257, 0.9021], ["O", 0.1251, 0.4572, 0.7531], ["La", 0.061, 0.2841, 0.7941], ["O", 0.9954, 0.7281, 0.8209], ["O", 0.8282, 0.3878, 0.784], ["La", 0.5225, 0.1543, 0.6592], ["O", 0.9153, 0.8688, 0.7473], ["O", 0.2922, 0.4335, 0.7896], ["O", 0.4843, 0.6303, 0.9104], ["O", 0.1773, 0.8637, 0.961], ["O", 0.8589, 0.1997, 0.7379], ["O", 0.49, 0.3989, 0.7563], ["O", 0.0847, 0.2562, 0.8452], ["Nb", 0.1405, 0.9859, 0.9342], ["Nb", 0.5004, 0.8279, 0.6496], ["La", 0.0916, 0.471, 0.8686], ["O", 0.9908, 0.5038, 0.6264], ["O", 0.1973, 0.3714, 0.9649], ["Nb", 0.8977, 0.0555, 0.7336], ["O", 0.1683, 0.8159, 0.6334], ["La", 0.6811, 0.6603, 0.7378], ["O", 0.5318, 0.6947, 0.6725], ["O", 0.6649, 0.8497, 0.6275], ["O", 0.5136, 0.7842, 0.8035], ["O", 0.7008, 0.9168, 0.7439], ["La", 0.5069, 0.5347, 0.809], ["La", 0.9213, 0.6903, 0.8716], ["O", 0.4795, 0.4883, 0.96], ["Nb", 0.5551, 0.5243, 0.6678], ["La", 0.8871, 0.8544, 0.7997], ["O", 0.236, 0.7173, 0.8785], ["La", 0.8399, 0.862, 0.6617], ["O", 0.9105, 0.2491, 0.8923], ["O", 0.9922, 0.0261, 0.6296], ["O", 0.592, 0.3707, 0.8076], ["O", 0.0703, 0.9469, 0.8497], ["La", 0.8405, 0.0747, 0.8589], ["O", 0.2865, 0.068, 0.9081], ["O", 0.7278, 0.6477, 0.6875], ["La", 0.1544, 0.6852, 0.9282], ["O", 0.166, 0.3471, 0.63], ["Nb", 0.2057, 0.9407, 0.8247], ["O", 0.5649, 0.166, 0.7631], ["Nb", 0.622, 0.3496, 0.7689], ["O", 0.4407, 0.6387, 0.738], ["O", 0.494, 0.9778, 0.6264], ["O", 0.1527, 0.3628, 0.6904], ["O", 0.9609, 0.5385, 0.8983], ["O", 0.4917, 0.4033, 0.8691], ["La", 0.9415, 0.4519, 0.7317], ["O", 0.92, 0.0438, 0.6953], ["O", 0.8327, 0.6448, 0.6312], ["O", 0.6457, 0.3245, 0.9614], ["O", 0.0761, 0.934, 0.6762], ["O", 0.7085, 0.6674, 0.8463], ["La", 0.6328, 0.0117, 0.7891], ["O", 0.3331, 0.66, 0.9597], ["La", 0.1389, 0.8717, 0.7449], ["Nb", 0.8277, 0.4798, 0.6478], ["O", 0.4265, 0.603, 0.8532], ["O", 0.7461, 0.4734, 0.7399], ["O", 0.4114, 0.3913, 0.6883], ["O", 0.2942, 0.3392, 0.9147], ["O", 0.719, 0.31, 0.6254], ["La", 0.4487, 0.8213, 0.8561], ["O", 0.9994, 0.0017, 0.9598], ["O", 0.5941, 0.9793, 0.6754], ["O", 0.8543, 0.0509, 0.8051], ["O", 0.3509, 0.1076, 0.8398], ["O", 0.9869, 0.5204, 0.9603], ["La", 0.4729, 0.2934, 0.9291], ["O", 0.0364, 0.0538, 0.9062], ["O", 0.3314, 0.7669, 0.6743], ["O", 0.6433, 0.4022, 0.6658], ["La", 0.2843, 0.3951, 0.7348], ["Nb", 0.5734, 0.5972, 0.8756], ["La", 0.038, 0.2307, 0.9325], ["O", 0.5111, 0.5039, 0.6296], ["La", 0.4808, 0.8468, 0.7181], ["O", 0.342, 0.8544, 0.7516], ["Nb", 0.3443, 0.5153, 0.9364], ["La", 0.1683, 0.1917, 0.6625], ["O", 0.6659, 0.8245, 0.9619], ["La", 0.165, 0.5212, 0.66], ["La", 0.7751, 0.8389, 0.9242]]}, "definitions": "The barrier for holes is the channel's valence edge less the insulator's, and that for electrons is the insulator's conduction edge less the channel's. By our own rule, the glass's valence edge passes over one filled level for every 20 anions, which in oxides usually puts it 0.2 to 0.7 eV under the highest, and with nitrogen can put it further. Its conduction edge passes over up to as many empty levels that are spread over fewer than ten atoms.", "run_times": ["r²SCAN and HSE06 on the channel's crystal (4 atoms): 11 s on 16 vCPUs (Intel Xeon).", "melt, quench and vibrations of the glass with PET-MAD, 6 runs (95 atoms): 1,487 to 1,831 s each on 4 vCPUs (AMD EPYC, Intel Xeon).", "r²SCAN relaxation of the glass in the DFT code, 6 runs (95 atoms): 283 to 873 s each on 16 vCPUs (AMD EPYC, Intel Xeon).", "levels of the glass in the DFT code, once with HSE06 and twice with dielectric-dependent PBE0, 6 runs (95 atoms): 254 to 528 s each on 16 vCPUs (AMD EPYC, Intel Xeon).", "melt and quench of the insulator on the channel with PET-MAD, 10 runs (278 atoms): 680 to 1,361 s each on 16 vCPUs (AMD EPYC, Intel Xeon).", "r²SCAN relaxation of the stack in the DFT code, 10 runs (368 atoms): 489 to 1,665 s each on 16 vCPUs (Intel Xeon)."]}